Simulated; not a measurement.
{"formula": "TiAuAl", "space_group": "F-43m", "property": "band gap under pressure", "method": {"name": "r²SCAN, from cells of slightly less and more volume with the shape and atoms relaxed, at 0 K", "program": "dft", "known_error": "In our tests of r²SCAN on nine mostly stiff crystals without moments, the gap's dE/d ln V was on average 1.0 eV from the measured one and its dE/dP 7 meV per GPa, though a soft crystal's error per GPa can be many times that."}, "notes": ["The slopes leave out spin–orbit coupling, which can change them.", "The remaining notes are on the crystal's structure and ground state.", "In an intermetallic compound, boride, carbide or silicide of a transition metal, the gap in r²SCAN can be too wide as well as too narrow."], "caution": "Some of these results are doubtful; see the notes after them.", "structure": {"cell": {"a": 6.068}, "sites": [["Ti", "4a", 0, 0, 0], ["Au", "4c", 0.25, 0.25, 0.25], ["Al", "4b", 0.5, 0.5, 0.5]], "relaxed_in": "r²SCAN", "starting_structure": "a calculated one from the Alexandria database"}, "values": {"gap_slope_with_pressure_meV_per_GPa": 10.4, "gap_slope_with_log_volume_eV": -1.36, "least_direct_gap_slope_with_log_volume_eV": -0.98, "hydrostatic_bulk_modulus_GPa": 131}, "ground_state": {"method": "r²SCAN", "program": "dft", "energy_above_hull_meV_per_atom": 42, "band_gap_eV": 0.85, "band_gap_with_spin_orbit_eV": 0.76, "magnetic_order": "none"}, "notes_on_the_results": {"notes": ["With 2% less and more volume (steps of 0.02 in ln V), and the shape and atoms relaxed, the pressure changes by +2.74 and −2.50 GPa, which is a bulk modulus of 131 GPa.", "The r²SCAN gap changes by +28 meV when squeezed and by −27 meV when stretched, so dE/d ln V is −1.36 eV and dE/dP is 10.4 meV per GPa.", "The least direct gap changes by +19 meV when squeezed and by −20 meV when stretched, so its dE/d ln V is −0.98 eV and its dE/dP is 7.5 meV per GPa.", "A slope of under 1 eV in the volume is within the method's error, so even its sign is unsure.", "The remaining notes are on the crystal's structure and ground state.", "The crystal lies 42 meV per atom above another structure of this formula, one from the Materials Project in space group P6_3/mmc."]}, "run_times": {"this_property": ["r²SCAN relaxation in a fixed cell, 3 runs (3 atoms, 9×9×9 k-mesh, 1 step): 7 s each on 4 vCPUs (AMD EPYC), summing to 21 s.", "r²SCAN single point with band energies, 3 runs (3 atoms, bands at 35 k-points): from 6 s (432 k-points) to 6 s (7×7×7 k-mesh) on 4 vCPUs (AMD EPYC), summing to 18 s.", "Together these used 2.6 vCPU-minutes."]}}